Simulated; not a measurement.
{"formula": "Cu5Te6", "space_group": "C2/m", "property": "relaxed structure and formation energy", "method": {"name": "r²SCAN", "program": "dft", "known_error": "On compounds other than oxides and halides in our tests, it missed measured formation enthalpies by 0.06 eV per atom and volumes by 1.6% on average. Its competing phases and elements may have used any of our builds. Put on one zero, their energies agreed within 0.13 meV per atom in nine of ten, but about one magnetic run in fifty ended in another state."}, "notes": ["DFT took every step of the relaxation. No distortion of lower symmetry was looked for, except any that an order of spins or orbitals brings, so the crystal may be unstable against one.", "The values with spin–orbit coupling rest on a further run, with no atom moved. All the others leave it out.", "The hull is built from a list of measured and predicted phases of these elements, in the same method. Most of those were relaxed by a learned potential and then loosely by DFT, which in a few left the potential's cell as it was.", "In our tests the cohesive energies of 22 transition metals missed by 0.4 eV per atom on average, and a compound carries its elements' errors in proportion.", "The states at the Fermi level are averaged over about 0.1 eV.", "A label such as Cu1 counts that element's sites, in the structure's order.", "The formation energy is relative to fcc Cu and trigonal Te.", "Our list of phases has no other structure of this formula, so none was compared."], "caution": "Some of these results are doubtful; see the notes after them.", "structure": {"cell": {"a": 6.646, "b": 11.588, "c": 6.76, "beta": 109.72}, "sites": [["Cu", "2a", 0, 0, 0], ["Cu", "4g", 0, 0.3288, 0], ["Cu", "4h", 0, 0.1646, 0.5], ["Te", "4i", 0.2469, 0, 0.7754], ["Te", "8j", 0.236, 0.1728, 0.2545]], "relaxed_in": "r²SCAN", "before_relaxation": {"source": "a calculated one from the Alexandria database", "space_group": "C2/m", "cell": {"a": 6.697, "b": 11.671, "c": 6.708, "beta": 109.9}, "sites": [["Cu", "2a", 0, 0, 0], ["Cu", "4g", 0, 0.3286, 0], ["Cu", "4h", 0, 0.1634, 0.5], ["Te", "4i", 0.2449, 0, 0.7699], ["Te", "8j", 0.2436, 0.1722, 0.2533]]}}, "values": {"formation_energy_eV_per_atom": 0.022, "energy_above_hull_meV_per_atom": 105, "cohesive_energy_eV_per_atom": 2.99, "band_gap_eV": 0.0, "states_at_fermi_level_per_eV_per_atom": 0.53, "unenhanced_sommerfeld_coefficient_mJ_per_K2_per_mol_of_atoms": 1.25, "density_g_per_cm3": 7.34, "volume_Å3_per_atom": 22.28, "magnetic_order": "none", "formation_energy_with_spin_orbit_eV_per_atom": 0.019, "band_gap_with_spin_orbit_eV": 0.0, "states_at_fermi_level_with_spin_orbit_per_eV_per_atom": 0.5, "dimensions_of_bonding": 3, "is_polar": false, "nearest_neighbours_Å": {"Cu–Te": 2.58}, "neighbours": {"Cu1": "6 Te (2 at 2.58 and 4 at 2.76 Å) [CuTe₆ octahedron, angles 87 to 93°]", "Cu2": "6 Te (2 at 2.62, 2 at 2.71 and 2 at 2.84 Å) [CuTe₆ octahedron, angles 86 to 93°]", "Cu3": "6 Te (2 at 2.64, 2 at 2.72 and 2 at 2.78 Å) [CuTe₆ octahedron, angles 87 to 96°]", "Te1": "5 Cu (1 at 2.58, 2 at 2.71 and 2 at 2.78 Å)", "Te2": "5 Cu at 2.62 to 2.84 Å"}, "shortest_distances_of_other_pairs_Å": {"Cu–Cu": 3.79}, "lowest_mixture_of_other_formulas": [{"formula": "CuTe", "space_group": "C2/m", "share_of_atoms": 0.909, "formation_energy_eV_per_atom": -0.091, "structure_is_from": "our own calculations"}, {"formula": "Te", "share_of_atoms": 0.091}], "energy_above_that_mixture_meV_per_atom": 105, "lower_form_from_a_second_start": {"space_group": "C2/m", "cell": {"a": 7.667, "b": 11.851, "c": 6.647, "beta": 112.6}, "sites": [["Cu", "2a", 0, 0, 0], ["Cu", "4g", 0, 0.3298, 0], ["Cu", "4h", 0, 0.2446, 0.5], ["Te", "4i", 0.2954, 0, 0.8325], ["Te", "8j", 0.1688, 0.1732, 0.2638]]}}, "notes_on_the_results": {"notes": ["Through their 6 Te, Cu1 and Cu2 each share edges with 10 Cu, and corners with 4 Cu (Cu–Te–Cu 172 to 177°). Through its 6 Te, Cu3 shares edges with 9 Cu, and corners with 6 Cu (Cu–Te–Cu 172 to 177°).", "Started from a learned potential's guess instead, DFT relaxes the crystal into another form, with space group C2/m and 25.34 Å³ per atom, which is 9 meV per atom lower, and which the energy above the hull doesn't count.", "Neighbours in that form: Cu1 has 6 Te (4 at 2.69 and 2 at 2.88 Å) [CuTe₆ octahedron, angles 80 to 100°]. Cu2 has 6 Te (2 at 2.53, 2 at 2.54 and 2 at 3.60 Å) and 2 Cu at 3.47 Å. Cu3 has 4 Te (2 at 2.53 and 2 at 2.61 Å) [CuTe₄, with angles of 84, 111, 136 and 141°]. Te1 has 3 Cu (2 at 2.53 and 1 at 2.88 Å, the nearest two 105° apart) and 1 Te at 3.07 Å. Te2 has 5 Cu (4 at 2.53 to 2.69 and 1 at 3.60 Å).", "The other values and the later notes are of the crystal, and not of that form.", "The CuTe in the mixture lies 12 meV per atom below a measured form, which is in space group Pmmn (COD 1526237).", "No lower state came from starting with parallel spins."]}, "run_times": {"relaxation_and_ground_state": ["The learned potential PET-MAD, first guess at the structure, which DFT may not use (11 atoms): 15 s on 4 vCPUs (AMD EPYC).", "r²SCAN single point, 5 runs (11 atoms): from 26 s (135 k-points, light settings) to 35 s (150 k-points, light settings) on 4 vCPUs (Intel Xeon), summing to 2.4 min.", "r²SCAN single point, 12 runs: from 5 s (11 atoms, 120 k-points, spin-polarised, light settings) to 49 s (22 atoms, 75 k-points, spin-polarised, light settings) on 16 vCPUs, summing to 4.0 min.", "r²SCAN relaxation, 4 runs (11 atoms): from 10 s (4×4×4 k-mesh, 4 steps) to 44 s (150 k-points, 7 steps) on 16 vCPUs (Intel Xeon), summing to 2.0 min.", "r²SCAN single point with band energies (11 atoms, 192 k-points, bands at 269 k-points): 33 s on 16 vCPUs (Intel Xeon).", "r²SCAN single point with density of states (11 atoms, 100 k-points, 800-point k-mesh for the density of states): 16 s on 16 vCPUs (Intel Xeon).", "r²SCAN+SOC single point with density of states (11 atoms, 100 k-points, 800-point k-mesh for the density of states): 89 s on 16 vCPUs (Intel Xeon).", "Together these used 2.4 vCPU-hours."]}}